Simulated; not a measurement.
{"formula": "Li3ScBr4Cl2", "space_group": "C2", "property": "relaxed structure and formation energy", "method": {"name": "r²SCAN", "program": "dft", "known_error": "On oxides and halides in our tests, it missed measured formation enthalpies by 0.07 eV per atom and volumes by 1% on average. Its competing phases and elements may have used any of our builds. Put on one zero, their energies agreed within 0.13 meV per atom in nine of ten, but about one magnetic run in fifty ended in another state."}, "notes": ["A learned potential took the relaxation's first steps, and DFT finished it. No distortion of lower symmetry was looked for, except any that an order of spins or orbitals brings, so the crystal may be unstable against one.", "The hull is built from a list of measured and predicted phases of these elements, in the same method. Most of those were relaxed by a learned potential and then loosely by DFT, which in a few left the potential's cell as it was.", "In our tests the cohesive energies of 22 transition metals missed by 0.4 eV per atom on average, and a compound carries its elements' errors in proportion.", "A label such as Li1 counts that element's sites, in the structure's order.", "The formation energy is relative to bcc Li, hcp Sc (ferromagnetic in r²SCAN, unlike the real metal; the moments lower that metal by about 40 meV per Sc atom), solid Br₂ and Cl₂ molecules.", "Our list of phases has no other structure of this formula, so none was compared.", "The gap of a halide in r²SCAN is typically 25 to 35% too narrow, by our tests."], "values": {"formation_energy_eV_per_atom": -1.955, "energy_above_hull_meV_per_atom": 9, "cohesive_energy_eV_per_atom": 3.62, "band_gap_eV": 3.61, "gap_is_direct": true, "least_direct_gap_eV": 3.61, "density_g_per_cm3": 3.17, "volume_Å3_per_atom": 23.88, "magnetic_order": "none", "dimensions_of_bonding": 3, "is_polar": true, "nearest_neighbours_Å": {"Li–Cl": 2.51, "Sc–Cl": 2.51, "Sc–Br": 2.63}, "neighbours": {"Li1 and Li2": "2 Cl at 2.56 to 2.66 Å and 4 Br at 2.69 to 2.80 Å [LiCl₂Br₄ octahedron, angles 85 to 96°]", "Li3": "2 Cl at 2.51 Å and 4 Br (2 at 2.67 and 2 at 3.02 Å) [LiCl₂Br₄ octahedron, uneven bonds, angles 82 to 108°]", "Sc": "2 Cl at 2.51 Å and 4 Br (2 at 2.63 and 2 at 2.65 Å) [ScCl₂Br₄ octahedron]", "Br1 and Br2": "1 Sc at 2.63 to 2.65 Å and 3 Li at 2.67 to 3.02 Å", "Cl": "3 Li (1 at 2.51, 1 at 2.56 and 1 at 2.66 Å) and 1 Sc at 2.51 Å"}, "shortest_distances_of_other_pairs_Å": {"Li–Sc": 3.7, "Li–Li": 3.74}, "lowest_mixture_of_other_formulas": [{"formula": "ScBr3", "space_group": "R-3", "share_of_atoms": 0.4, "formation_energy_eV_per_atom": -1.967, "structure_is_by_analogy": true}, {"formula": "LiCl", "space_group": "Fm-3m", "share_of_atoms": 0.4, "formation_energy_eV_per_atom": -2.071, "structure_is_from": "the Materials Project"}, {"formula": "LiBr", "space_group": "P6_3mc", "share_of_atoms": 0.2, "formation_energy_eV_per_atom": -1.743, "structure_is_from": "the Materials Project"}], "energy_above_that_mixture_meV_per_atom": 9}, "structure": {"cell": {"a": 6.632, "b": 11.445, "c": 6.69, "beta": 109.83}, "sites": [["Li", "2a", 0, 0, 0], ["Li", "2a", 0, 0.3268, 0], ["Li", "2b", 0, 0.5284, 0.5], ["Sc", "2a", 0, 0.6657, 0], ["Br", "4c", 0.2377, 0.5017, 0.252], ["Br", "4c", 0.2461, 0.829, 0.239], ["Cl", "4c", 0.243, 0.6573, 0.7831]], "relaxed_in": "r²SCAN", "before_relaxation": {"source": "a calculated one, made by putting other elements into a structure from the Materials Project or the Crystallography Open Database and relaxing it with the learned potential PET-OMat", "space_group": "C2", "cell": {"a": 6.736, "b": 11.628, "c": 6.745, "beta": 109.63}, "sites": [["Li", "2a", 0, 0, 0], ["Li", "2a", 0, 0.3323, 0], ["Li", "2b", 0, 0.5438, 0.5], ["Sc", "2a", 0, 0.6683, 0], ["Br", "4c", 0.2309, 0.5054, 0.2537], ["Br", "4c", 0.2439, 0.8308, 0.233], ["Cl", "4c", 0.2449, 0.6584, 0.7875]]}}, "notes_on_the_results": {"notes": ["Through their 4 Br and 2 Cl, Li1 and Li2 each share edges with 5 Li and 3 Sc, and corners with 2 Li (Li–Br/Cl–Li 166 to 174°). Through its 4 Br and 2 Cl, Li3 shares edges with 4 Li and 2 Sc, and corners with 4 Li (Li–Cl/Br–Li 166 to 174°) and 2 Sc. Through its 4 Br and 2 Cl, Sc shares edges with 8 Li, and corners with 2 Li.", "The LiBr in the mixture lies 7 meV per atom below its usual form, which is in space group Fm-3m (COD 9008664).", "No moments survive from a start with parallel spins.", "The band gap is direct, at the zone-boundary point k = (0, 1, 0). Here k is in the reciprocal axes of the conventional cell."]}, "run_times": {"relaxation_and_ground_state": ["The learned potential PET-MAD, first guess at the structure, which DFT may not use (10 atoms): 14 s on 4 vCPUs (AMD EPYC).", "r²SCAN single point, 2 runs (10 atoms): 20 s (36 k-points, spin-polarised) and 27 s (180 k-points) on 4 vCPUs (Intel Xeon).", "r²SCAN relaxation (10 atoms, 36 k-points, 6 steps): 17 s on 4 vCPUs (Intel Xeon).", "r²SCAN single point with band energies (10 atoms, 36 k-points, bands at 97 k-points): 12 s on 16 vCPUs (Intel Xeon).", "r²SCAN single point with band energies (10 atoms, 36 k-points, bands at 5 k-points): 18 s on 4 vCPUs (Intel Xeon).", "Together these used 9.6 vCPU-minutes."]}}